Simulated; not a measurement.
{"formula": "NaBaP3O9", "space_group": "P2_12_12_1", "property": "the gap and the moments in a hybrid functional", "method": {"name": "a hybrid functional, starting from the crystal as relaxed in r²SCAN", "program": "dft", "settings": {"hybrid": "PBE0"}, "run_in": "PBE0", "as_run": ["The DFT code calculated the crystal as relaxed in r²SCAN, with no atom moved, in PBE0, which has 25% exact exchange at every range, with the rest of exchange and correlation from PBE."], "in_general": "Bands and any moments are made self-consistent in the hybrid from the ground state's magnetic order, with atoms held and without spin–orbit coupling. The less a crystal screens, the more exact exchange it needs. In our tests against 125 nonmagnetic solids' measured gaps, HSE06 was mostly nearer where PBE0 gave under 5 eV, which averaged 0.5 too wide. PBE0 was nearer above. Beyond 6.5 eV both fell short. The DFT code gives the levels and the moments, and our own scripts find the band edges among them."}, "notes": ["The DFT code calculated the crystal as relaxed in r²SCAN, with no atom moved, in PBE0, which has 25% exact exchange at every range, with the rest of exchange and correlation from PBE."], "values": {"band_gap_by_PBE0_in_eV": 8.22}, "structure": {"cell": {"a": 5.773, "b": 11.09, "c": 12.32}, "sites": [["Na", "4a", 0.102, 0.0245, 0.3647], ["Ba", "4a", 0.0965, 0.3925, 0.4176], ["P", "4a", 0.09, 0.2996, 0.6854], ["P", "4a", 0.1022, 0.6512, 0.6438], ["P", "4a", 0.115, 0.9121, 0.6292], ["O", "4a", 0.0106, 0.0611, 0.9275], ["O", "4a", 0.0218, 0.999, 0.5481], ["O", "4a", 0.0846, 0.1805, 0.7593], ["O", "4a", 0.0816, 0.4028, 0.7766], ["O", "4a", 0.1062, 0.7785, 0.58], ["O", "4a", 0.1224, 0.8038, 0.8846], ["O", "4a", 0.1576, 0.062, 0.1807], ["O", "4a", 0.169, 0.3741, 0.1943], ["O", "4a", 0.1845, 0.6931, 0.1271]], "relaxed_in": "r²SCAN", "starting_structure": "a measured one from the Crystallography Open Database"}, "notes_on_the_results": {"notes": ["Band gap (PBE0): 8.22 eV, direct, at Γ. The valence bands are as high at a point near k = (0.38, 0.17, 0.06), to within 0.01 eV. r²SCAN's own gap is 6.32 eV, and direct. Here k is in the reciprocal axes of the conventional cell."]}, "run_times": {"this_calculation": ["PBE0 single point with band energies (56 atoms, 8 k-points, bands at 5 k-points): 2.1 min on 32 vCPUs (Intel Xeon)."]}}